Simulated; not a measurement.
{"what": "The passage of one V atom through monolayer 1T-HfSe₂ with no defect.", "series": ["Metals through monolayer 1T-HfSe₂ with no defect (the metal changes)", "V through openings in monolayer 1T-HfSe₂ (the opening changes)", "V through sheets with no defect (the sheet changes)"], "method": "Plane-wave PAW DFT in our DFT code, with a smooth cutoff about 450 eV, Gaussian smearing of 0.01 eV, a dipole correction and a search for lower electronic states at each minimum and top. Structures, and every value that names no other method, are from r²SCAN+rVV10 on Γ alone, at its own lattice constant. The values of HSE06+rVV10, rev-vdW-DF2, RPBE are single points at those structures, and not their own minima or saddles. HSE06's rVV10 has our DFT code's own fitted damping. RPBE has no dispersion. Each value under energies includes the change that r²SCAN+rVV10 gave on a Γ-centred 3×3 k-mesh. The periodic cell is neutral, with one guest, and the sheet free-standing, with no substrate, metal film or field. Energies are static, with no zero-point or thermal terms, and with collinear spin and no spin–orbit coupling.", "search": "The learned potential PET-MAD-S 1.6 proposed the structures: it dropped the atom on up to ten spots of each face (or of one, where they're alike) and put it at 16 random places in the sheet, all within 2.5 Å of the cell's middle, and relaxed 13 ways through, of which 2 had their minima relaxed in DFT. The minima and tops given here were then relaxed in r²SCAN+rVV10, with every atom free and the cell fixed, the tops by a climbing elastic band. The atom was also dropped on any of the usual sites that those lacked in r²SCAN+rVV10 itself. The path is the lowest over all those hops, which may be joined through copies by symmetry. Hops that looked far lower than the highest weren't climbed. No path was tried on which the atom stays behind in place of one of the sheet's, so a lower route may exist. The landings and the path were chosen on the coarser k-mesh. In choosing the deepest minimum, three more within 0.15 eV of the lowest were also compared on the finer one.", "lab_check": "The barriers are unchecked, as we found no measured one for a metal's passage through a known opening. Against related measurements, mostly on supported sheets or bulk crystals, r²SCAN+rVV10 missed two of our marks. Taking a top under the free atom's energy plus 0.3 eV as passable, it gave 4 of 5 reported outcomes (3 of them inferred with DFT's help), but not the only one that was blocked, Au at bilayer silica. For K on graphene it gave a binding 46% (0.46 eV) stronger, and a height just over 7% lower, than those on graphite, against marks of 25% and 7%. It met our marks on 6 bond lengths in graphene's holes (1.2% off on average; 4 are EXAFS fits of N-doped carbon powders) and on adatoms' sites and magnetism (5 of 6 right, but not Co's site).", "known_errors": "The search can miss a lower path or minimum. A second one, with other random starts and twice the effort, moved 5 of 58 random cases' barriers by over 0.1 eV: one down by 0.4 eV (53%), and four up by 8 to 14%. Another learned potential led DFT to a barrier over 0.1 eV lower in 2 of 27 (by 4 to 5%), and to such a deeper minimum in 1 of 28 (by 7% of its binding). Cells about twice as large moved 10 barriers by 0.05 eV on average (1.5% of their mean, but 45% of the smallest), and their binding energies by up to 7%, though the cases that depend most on the k-mesh weren't among them. In 4 cases VASP, on the same structures, differed by up to 0.02 eV in the barrier (at most 8%) and up to 0.13 eV in the binding energy (29% of that one).", "definitions": "A minimum counts if the guest has pulled none of the sheet's atoms from its place, or else only where no other was found. A landing is the lowest such one that an atom dropped from that side relaxed into, which can lie within the sheet, or at which the proposed paths stopped at over 2.1 Å from the middle on that side, if the way from there has the same top. A barrier is the path's top over that landing, so it leaves out the energy to get away again afterwards. The binding energy is the free atom's and the empty sheet's, less that of the deepest minimum that counts, which needn't lie on the path. A height is over the sheet's middle plane, as that lies about the atom. The solid metal is bcc V.", "doubts": ["Some of these results are doubtful; see the notes after them."], "empty_sheet": {"cell": "Hf16Se32", "unstrained_lattice_constant_A": 3.755, "faces_are_alike": true, "widest_straight_channel_radius_to_the_nuclei_A": 1.24, "cell_moment_muB": {"r²SCAN+rVV10": 0.0, "HSE06+rVV10": 0.0, "rev-vdW-DF2": 0.0, "RPBE": 0.0}, "highest_filled_and_lowest_empty_level_from_the_upper_vacuum_eV": {"r²SCAN+rVV10": [-5.88, -4.96], "HSE06+rVV10": [-6.13, -4.84]}}, "free_atom_moment_muB": {"r²SCAN+rVV10": 5.0, "HSE06+rVV10": 5.0, "rev-vdW-DF2": 5.0, "RPBE": 5.0}, "energies": {"barrier_from_above_eV": {"r²SCAN+rVV10": 2.24, "HSE06+rVV10": 2.38, "rev-vdW-DF2": 1.83, "RPBE": 1.93}, "binding_energy_eV": {"r²SCAN+rVV10": 3.0, "HSE06+rVV10": 2.7, "rev-vdW-DF2": 3.59, "RPBE": 3.0}, "top_over_the_free_atom_eV": {"r²SCAN+rVV10": -0.76, "HSE06+rVV10": -0.32, "rev-vdW-DF2": -1.76, "RPBE": -1.07}, "deepest_minimum_over_the_solid_metal_eV": {"r²SCAN+rVV10": 1.91}, "top_over_the_solid_metal_eV": {"r²SCAN+rVV10": 4.15}}, "agreement": {"barrier_from_above": "The 4 functionals span 0.55 eV (25% of r²SCAN+rVV10's value), and agree on the sign.", "binding_energy": "The 4 functionals span 0.89 eV (30% of r²SCAN+rVV10's value), and agree on the sign.", "top_over_the_free_atom": "The 4 functionals span 1.44 eV (189% of r²SCAN+rVV10's value), and agree on the sign."}, "rates": {"about": "log₁₀ of the passages a second of an atom at the upper landing, by Arrhenius's law with an assumed, and not calculated, attempt frequency of 10¹³ per second. It leaves out getting away on the far side, and the atom's leaving by easier ways.", "at_100_C": {"r²SCAN+rVV10": -17.3, "HSE06+rVV10": -19.1, "rev-vdW-DF2": -11.7, "RPBE": -13.1, "spread_in_decades": 7.4}, "at_400_C": {"r²SCAN+rVV10": -3.8, "HSE06+rVV10": -4.8, "rev-vdW-DF2": -0.7, "RPBE": -1.4, "spread_in_decades": 4.1}}, "landing_from_above": {"height_A": 2.34, "nearest_neighbours_A": {"Se": [2.39, 2.39, 2.39], "Hf": [3.23, 3.24, 3.32]}, "guest_hirshfeld_moment_muB": 2.34, "guest_bader_charge_e": 1.13, "largest_move_of_a_sheet_atom_A": 0.14, "cell_moment_muB": {"r²SCAN+rVV10": 1.0, "HSE06+rVV10": 1.0, "rev-vdW-DF2": 1.0, "RPBE": 1.0}, "about_the_moments": "On the finer k-mesh r²SCAN+rVV10 gives the cell 3.0 μB, so these moments, and the splitting of any levels, come partly from the coarser one.", "highest_filled_and_lowest_empty_level_from_the_upper_vacuum_eV": {"r²SCAN+rVV10": [-4.75, -4.65], "HSE06+rVV10": [-4.81, -4.52]}}, "top_of_the_path": {"height_A": -0.42, "nearest_neighbours_A": {"Se": [2.38, 2.56, 2.64, 2.71], "Hf": [2.62, 2.74, 3.07, 3.47]}, "guest_hirshfeld_moment_muB": 1.58, "guest_bader_charge_e": 0.92, "sheet_bonds_opened": ["Hf–Se from 2.67 to 4.13 Å", "Hf–Se from 2.67 to 3.37 Å", "Hf–Se from 2.67 to 3.98 Å"], "largest_move_of_a_sheet_atom_A": 1.1, "cell_moment_muB": {"r²SCAN+rVV10": 1.0, "HSE06+rVV10": 1.0, "rev-vdW-DF2": 1.0, "RPBE": 1.0}, "highest_filled_and_lowest_empty_level_from_the_upper_vacuum_eV": {"r²SCAN+rVV10": [-5.13, -4.93], "HSE06+rVV10": [-5.23, -4.82]}, "energy_of_bending_the_sheet_alone_eV": 3.87}, "path": {"about": "From above to below, in r²SCAN+rVV10, without the finer mesh. Energies count from the landing from above, and the images' include the smearing's entropy.", "steps": [{"minimum_eV": 0.0, "height_A": 2.34, "nearest_neighbours_A": {"Se": [2.39, 2.39, 2.39], "Hf": [3.23, 3.24, 3.32]}}, {"hop": "not climbed, as it looked far lower than the highest"}, {"minimum_eV": 0.11, "height_A": 1.17, "nearest_neighbours_A": {"Se": [2.38, 2.38, 2.38, 2.57], "Hf": [2.87, 2.87, 2.87]}}, {"hop": "climbed", "top_eV": 2.03, "images_height_A": [1.17, 1.18, 1.05, 0.46, 0.11, -0.42, -0.53, -1.07, -1.17], "images_eV": [0.11, 0.11, 1.01, 1.8, 1.84, 2.03, 1.88, 0.99, 0.11], "images_cell_moment_muB": [5.0, 5.0, 3.0, 3.0, 1.0, 1.0, 1.0, 5.0, 5.0]}, {"minimum_eV": 0.11, "height_A": -1.17, "nearest_neighbours_A": {"Se": [2.38, 2.38, 2.38, 2.57], "Hf": [2.87, 2.87, 2.87]}}, {"hop": "not climbed, as it looked far lower than the highest"}, {"minimum_eV": 0.0, "height_A": -2.34, "nearest_neighbours_A": {"Se": [2.39, 2.39, 2.39], "Hf": [3.23, 3.24, 3.32]}}], "higher_paths_tops_eV": [2.16]}, "structures": {"about": "Cartesian positions in Å, from r²SCAN+rVV10, of the guest and of 24 of the sheet's atoms about its way.", "cell": [[15.019, 0.0, 0.0], [-7.51, 13.007, 0.0], [0.0, 0.0, 17.0]], "empty": ["Hf -0.94 1.63 0.00", "Se 0.94 0.54 1.56", "Se -0.94 -0.54 -1.55", "Hf -2.82 4.88 0.00", "Se -0.94 3.79 1.56", "Se -2.82 2.71 -1.56", "Hf 0.94 -1.63 0.00", "Se 2.82 -2.71 1.55", "Se 0.94 -3.79 -1.56", "Hf 2.81 1.63 0.00", "Se 4.69 0.54 1.56", "Se 2.82 -0.54 -1.56", "Hf 0.94 4.88 0.00", "Se 2.82 3.79 1.55", "Se 0.94 2.71 -1.56", "Hf 4.69 -1.62 0.00", "Se 4.69 2.71 -1.56", "Hf -4.69 1.62 0.00", "Se -2.82 0.54 1.56", "Se -4.69 -0.54 -1.56", "Hf -0.94 -4.88 0.00", "Hf -2.82 -1.62 0.00", "Se -0.94 -2.71 1.56", "Se -2.82 -3.79 -1.55"], "landing_from_above": ["V -0.92 -0.53 2.37", "Hf -0.93 1.66 -0.01", "Se 1.05 0.60 1.63", "Se -0.93 -0.54 -1.50", "Hf -2.81 4.89 -0.01", "Se -0.94 3.79 1.58", "Se -2.80 2.71 -1.56", "Hf 0.97 -1.63 -0.01", "Se 2.81 -2.71 1.58", "Se 0.95 -3.78 -1.56", "Hf 2.87 1.66 -0.06", "Se 4.69 0.55 1.57", "Se 2.82 -0.55 -1.57", "Hf 0.94 4.86 0.00", "Se 2.82 3.79 1.57", "Se 0.94 2.72 -1.57", "Hf 4.68 -1.62 0.00", "Se 4.72 2.72 -1.60", "Hf -4.77 1.68 -0.06", "Se -2.90 0.58 1.62", "Se -4.69 -0.54 -1.56", "Hf -0.93 -4.97 -0.07", "Hf -2.88 -1.66 -0.05", "Se -0.95 -2.80 1.62", "Se -2.81 -3.79 -1.56"], "top_of_the_path": ["V 0.18 0.29 -0.43", "Hf -1.34 2.41 -0.67", "Se 1.09 0.35 1.95", "Se -1.13 -0.59 -2.21", "Hf -2.95 5.06 -0.12", "Se -1.06 3.85 1.43", "Se -3.29 3.05 -2.08", "Hf 1.21 -1.98 0.68", "Se 3.15 -2.95 1.96", "Se 1.00 -3.70 -1.30", "Hf 2.85 1.52 0.47", "Se 4.88 0.45 1.79", "Se 2.63 -0.62 -1.16", "Hf 0.97 4.94 0.10", "Se 2.77 3.86 1.73", "Se 1.13 2.57 -1.39", "Hf 4.76 -1.67 0.16", "Se 4.61 2.61 -1.35", "Hf -4.78 1.68 -0.28", "Se -2.39 0.67 0.94", "Se -4.80 -0.54 -1.78", "Hf -0.95 -4.90 0.06", "Hf -2.73 -1.58 -0.44", "Se -1.15 -2.68 1.53", "Se -2.73 -3.93 -1.68"]}, "notes_on_the_results": {"doubts": ["The finer k-mesh moved r²SCAN+rVV10's binding energy from 3.47 to 3.00 eV, so it probably depends on the cell's size too. On that mesh the guest leaves a band partly filled, which at this coverage costs an energy that a lone atom wouldn't pay."]}, "run_times": ["relaxation with r²SCAN+rVV10 in our DFT code (3 atoms): 8 s on 8 vCPUs (AMD EPYC).", "starting structures, relaxed by the learned potential PET-MAD-S 1.6 (48 atoms): 27 s on 4 vCPUs (AMD EPYC).", "r²SCAN+rVV10 relaxations in our DFT code, with searches for lower electronic states, 7 runs (48 to 49 atoms): 54 to 1,042 s each on 16 vCPUs (AMD EPYC, Intel Xeon).", "a search for resting places and paths, by the learned potential PET-MAD-S 1.6 (49 atoms): 812 s on 8 vCPUs (AMD EPYC).", "r²SCAN+rVV10 climbing elastic band in our DFT code, with a search for lower electronic states at its top, 2 runs (49 atoms): 1,719 to 3,068 s each on 16 vCPUs (AMD EPYC, Intel Xeon).", "single points in our DFT code, with searches for lower electronic states, by r²SCAN+rVV10, rev-vdW-DF2, RPBE, 7 runs (1 to 49 atoms): 73 to 1,303 s each on 16 vCPUs (AMD EPYC, AMD EPYC 9755, Intel Xeon, Intel Xeon 6975P-C).", "HSE06+rVV10 single point in our DFT code, started from r²SCAN+rVV10's, with searches for lower electronic states, 2 runs (49 atoms): 37 to 47 s each on one H100.", "single points in our DFT code, with searches for lower electronic states, by r²SCAN+rVV10 (48 atoms): 113 s on 16 vCPUs (AMD EPYC).", "HSE06+rVV10 single point in our DFT code, started from r²SCAN+rVV10's, with searches for lower electronic states, 2 runs (1 to 48 atoms): 24 to 27 s each on one H200.", "r²SCAN+rVV10 relaxation of the solid metal in our DFT code (1 atoms): 11 s on 8 vCPUs (AMD EPYC)."]}